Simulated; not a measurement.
{"title": "Sb (adatom) + Si (top layer) → Sb (top layer) + Si (adatom), on Si(001)-2×1, strained by −3.0% in its plane, with its path", "sort": "an adatom's exchange into the top layer", "process": "epitaxy on Si from the vapour, or its doping, pretreatment or contamination", "equation": "Sb (adatom) + Si (top layer) → Sb (top layer) + Si (adatom)", "surface": "Si(001)-2×1, strained by −3.0% in its plane: rows of dimers, eight to a cell. It is clean. Before the step it holds one adatom, in the lowest place that was found outside the top layer. The displaced atom ends wherever the lowest path that was found leaves it, which needn't be its own lowest place.", "series": [{"series": "an adatom's exchange into the top layer, as the dopant changes (crystal: Si; face: (001)-2×1; cover: none; strain: strained by −3.0% in its plane)", "what_changes": "the dopant", "here": "Sb"}, {"series": "an adatom's exchange into the top layer, as the strain changes (dopant: Sb; crystal: Si; face: (001)-2×1; cover: none)", "what_changes": "the strain", "here": "strained by −3.0% in its plane"}], "method": {"slab": "The slab has 7 atomic layers, and was built, before its strain, at the bulk's r²SCAN+rVV10 lattice constants. Its lowest two layers are held, as is the underside's ending of H. The top's reconstruction and cover were chosen, and weren't tested against others. For this record DFT relaxed all but the 64 held atoms of the slab's 145 (Si₁₁₂SbH₃₂), in a periodic cell of 14.91 by 14.91 Å at 90° (2.22 nm²) that is 25 Å high.", "dft": "Plane-wave PAW DFT in our DFT code, with a cutoff of 510 eV (around which the plane waves fade out), the single k-point (0.25, 0.25), Gaussian smearing of 0.02 eV and a dipole correction. Structures were converged on r²SCAN+rVV10's own forces, to 0.03 eV/Å unless a doubt says otherwise, by our optimiser, in which a learned potential only chooses the next point. Each energy is then a single point with a search for lower electronic states, magnetic ones included. The values in HSE06-D3(BJ), rev-vdW-DF2 and RPBE are such single points on r²SCAN+rVV10's structures, and not those methods' own minima or saddles. RPBE has no dispersion term, so can put a state that dispersion binds, as it does a large adsorbed molecule, far too high. The values on a finer k-mesh are single points on the same structures. VASP 6.6.1 repeated r²SCAN+rVV10's single points, with its own PAW datasets and a cutoff of 600 eV.", "search": "Paths were searched with the potential PET-MAD (PET-MAD-S 1.6, learned from r²SCAN without spin), with D3(BJ) added. It relaxed 32 chains of images to 8 given ends, and found 31 paths, repeats included. DFT's path ran on past the finished exchange, to an end that was little or no lower, and that tail is left out. 3 of the lowest paths were then tried in DFT. The record gives one that runs downhill from the gas if there is one, and otherwise the lowest, preferring those without side reactions. Each saddle has a negative curvature in DFT, and was followed down on both sides. A lower path, or another reaction altogether, may exist.", "zero_point_terms": "They are harmonic, from the vibrations of 6 atoms at and around the reacting bonds, with all the others held. Each is for r²SCAN+rVV10's own states, and needn't suit a method whose value is between others. ", "warnings": "The optimiser's points go through the program's interface for dynamics, which can warn of a trajectory's energy whenever the search jumps to an unrelated structure. A real change of electronic state at a given structure shows against its single point, and is then listed as a doubt."}, "known_errors": ["This sort of step hasn't been checked against measurements. Where 17 of our saddles' energies from the gas were set against experiments, mostly for small molecules on silicon and metals, r²SCAN+rVV10 was off by 0.38 eV on average (70% of their mean size), and too low in 16. On the same structures the error was 0.30 eV (55%) in rev-vdW-DF2, 0.28 eV (51%) in RPBE.", "In 94 random steps of this kind, a second search with two to four times the tries found a path more than 0.1 eV lower, or one with no barrier, in 6, where barriers averaged 1.0 eV. Six slower ones hadn't ended, and neither search can find a mechanism that wasn't among its routes.", "On our structures, mostly of non-metals, VASP's single points repeated 133 of r²SCAN+rVV10's barriers to 0.008 eV on average (1% of their mean size), and 159 reaction energies to 0.012 eV (1%). A finer k-mesh moved such values by under 0.01 eV on average (under 1%), and by 0.17 eV at most.", "Energies are electronic ones, extrapolated to no smearing, with no zero-point, thermal or entropy terms and no spin–orbit coupling. They hold for this slab and coverage, and the slab's size wasn't varied for this case."], "doubts": ["Some of these results are doubtful; see the notes after them."], "reacting_bonds": {"site_and_mechanism": "the Sb adatom takes a top Si atom's place, and pushes it out onto the surface"}, "outcome": "Three saddles were found on the path.", "values": [{"quantity": "barrier", "definition": "The energy of saddle 1 less that of the surface before the step. It's the path's largest rise from a minimum to a later saddle.", "eV": {"r²SCAN+rVV10": 1.19, "HSE06-D3(BJ)": 1.07, "rev-vdW-DF2": 0.98, "RPBE": 1.04, "r²SCAN+rVV10 on a finer k-mesh": 1.19, "r²SCAN+rVV10 in VASP": 1.2}, "agreement": "The slab's 3 methods with dispersion span 0.21 eV, or 18% of r²SCAN+rVV10's value.", "zero_point_term_to_add_eV": {"r²SCAN+rVV10": -0.03}}, {"quantity": "reverse barrier", "definition": "The energy of saddle 1 less that of the path's end. It's the largest such rise on the way back from the path's end.", "eV": {"r²SCAN+rVV10": 1.31, "HSE06-D3(BJ)": 1.16, "rev-vdW-DF2": 1.14, "RPBE": 1.17, "r²SCAN+rVV10 on a finer k-mesh": 1.31, "r²SCAN+rVV10 in VASP": 1.32}, "agreement": "The slab's 3 methods with dispersion span 0.17 eV, or 13% of r²SCAN+rVV10's value.", "zero_point_term_to_add_eV": {"r²SCAN+rVV10": -0.03}}, {"quantity": "reaction energy", "definition": "The energy of the path's end less that of the surface before the step. It's negative where the step releases energy. The product is the minimum in which this path ends, and may not be the lowest.", "eV": {"r²SCAN+rVV10": -0.12, "HSE06-D3(BJ)": -0.09, "rev-vdW-DF2": -0.15, "RPBE": -0.13, "r²SCAN+rVV10 on a finer k-mesh": -0.12, "r²SCAN+rVV10 in VASP": -0.12}, "agreement": "The slab's 3 methods with dispersion agree on the sign, and span 0.06 eV, or 50% of r²SCAN+rVV10's value. RPBE, without dispersion, has the same sign as r²SCAN+rVV10.", "zero_point_term_to_add_eV": {"r²SCAN+rVV10": 0.0}}, {"quantity": "reaction energy to the lowest product found", "definition": "The same equation's energy, to the lowest product found, which DFT relaxed from a like state that this or another case had reached on the same face. This case's series take this value. In it Si7 is bonded to Si12, Si8 and Si24; Sb145 is bonded to Si19, Si23 and Si8.", "eV": {"r²SCAN+rVV10": -0.34, "HSE06-D3(BJ)": -0.34, "rev-vdW-DF2": -0.28, "RPBE": -0.25, "r²SCAN+rVV10 on a finer k-mesh": -0.34, "r²SCAN+rVV10 in VASP": -0.34}, "agreement": "The slab's 3 methods with dispersion agree on the sign, and span 0.06 eV, or 18% of r²SCAN+rVV10's value. RPBE, without dispersion, has the same sign as r²SCAN+rVV10."}], "rate_constants": {"about": "log₁₀ of rates in s⁻¹ over one saddle at one site, by harmonic transition-state theory. Each takes its method's energies, and r²SCAN+rVV10's quantum vibrations of the atoms that the zero-point terms cover, with those under 50 cm⁻¹ raised to that. The spread is that of the methods with dispersion. It isn't the whole error, since tunnelling, other paths, anharmonic motion and the other atoms' entropy are left out. None is given where a barrier is too low for the theory, or from a molecule that the method binds by under 3kT. They haven't been checked against measurements, and aren't rates of growth or etching.", "tables": [{"of": "From the surface before the step over saddle 1.", "rates": [{"celsius": 400, "log10_per_second": {"r²SCAN+rVV10": 4.1, "HSE06-D3(BJ)": 5.0, "rev-vdW-DF2": 5.7, "RPBE": 5.2}, "spread_in_decades": 1.6}, {"celsius": 600, "log10_per_second": {"r²SCAN+rVV10": 6.2, "HSE06-D3(BJ)": 6.9, "rev-vdW-DF2": 7.4, "RPBE": 7.0}, "spread_in_decades": 1.2}, {"celsius": 800, "log10_per_second": {"r²SCAN+rVV10": 7.4, "HSE06-D3(BJ)": 8.0, "rev-vdW-DF2": 8.4, "RPBE": 8.1}, "spread_in_decades": 1.0}, {"celsius": 1000, "log10_per_second": {"r²SCAN+rVV10": 8.3, "HSE06-D3(BJ)": 8.8, "rev-vdW-DF2": 9.1, "RPBE": 8.9}, "spread_in_decades": 0.8}]}, {"of": "Backwards from the path's end over saddle 1. ", "rates": [{"celsius": 400, "log10_per_second": {"r²SCAN+rVV10": 3.4, "HSE06-D3(BJ)": 4.5, "rev-vdW-DF2": 4.7, "RPBE": 4.5}, "spread_in_decades": 1.3}, {"celsius": 600, "log10_per_second": {"r²SCAN+rVV10": 5.6, "HSE06-D3(BJ)": 6.5, "rev-vdW-DF2": 6.6, "RPBE": 6.5}, "spread_in_decades": 1.0}, {"celsius": 800, "log10_per_second": {"r²SCAN+rVV10": 7.0, "HSE06-D3(BJ)": 7.8, "rev-vdW-DF2": 7.9, "RPBE": 7.7}, "spread_in_decades": 0.9}, {"celsius": 1000, "log10_per_second": {"r²SCAN+rVV10": 8.0, "HSE06-D3(BJ)": 8.6, "rev-vdW-DF2": 8.7, "RPBE": 8.6}, "spread_in_decades": 0.7}]}]}, "notes": ["HSE06-D3(BJ)'s values are less sure, since the program warned of the surface before the step, saddle 1, saddle 2, saddle 3 and the path's end (dispersion reference change)."], "states": {"about": "All of these are r²SCAN+rVV10's, unless a key names another method. An atom's number is its place in the cell, and a bonded neighbour is any atom within about 1.3 times the sum of the covalent radii, which at a saddle can be a mere contact. Energies count from the surface before the step, with any arriving gas far away. An imaginary wavenumber is from DFT's curvature along a direction that the optimiser's model gave, so its size is a lower limit. Bader's charges are left out where their basins were doubtful, and on a slab with covalent bonds between like atoms, where their signs can mislead. Löwdin's are on another scale, and are too positive by the electrons that their orbitals miss, as their mean shows. Atoms' moments are Hirshfeld's. A slab's gap and edges are those of the whole thin slab at its k-points, surface states and underside included, so they aren't the material's own. Those points omit Γ, so they can overstate even the slab's gap, and serve only to compare states. The dipole is the whole cell's, and is positive where its positive end is on top.", "in_order": [{"state": "the surface before the step", "is": "a minimum", "energy_eV": 0.0, "bonded_neighbours_Å": {"Si8": "Si20 2.36, Si7 2.38, Si24 2.44, Sb145 2.60", "Sb145": "Si12 2.58, Si8 2.60, Si24 2.63"}, "loewdin_charges_e": {"Si8": 0.12, "Sb145": 0.21, "mean of all atoms": 0.04}, "moments_muB": {"cell": 1.0, "Si11": 0.56}, "gap_eV": {"r²SCAN+rVV10": 0.71, "HSE06-D3(BJ)": 1.06}, "band_edges_from_the_vacuum_eV": {"r²SCAN+rVV10": {"highest_filled": -5.2, "lowest_empty": -4.49}, "HSE06-D3(BJ)": {"highest_filled": -5.35, "lowest_empty": -4.29}}, "dipole_e_Å": -0.16}, {"state": "the path's start", "is": "a minimum", "energy_eV": 0.0}, {"state": "saddle 1", "is": "a saddle", "energy_eV": 1.19, "imaginary_wavenumber_per_cm": 78, "bonded_neighbours_Å": {"Si8": "Si7 2.28, Si20 2.51, Sb145 2.47", "Sb145": "Si8 2.47, Si24 2.65, Si20 2.78"}, "loewdin_charges_e": {"Si8": 0.18, "Sb145": 0.23, "mean of all atoms": 0.04}, "moments_muB": {"cell": -1.0, "Si8": -0.27, "Sb145": -0.17}, "gap_eV": {"r²SCAN+rVV10": 0.42, "HSE06-D3(BJ)": 0.68}, "dipole_e_Å": -0.2, "other_bonds_since_the_reactants": "Si20–Sb145 formed, and Si8–Si24 and Si12–Sb145 parted"}, {"state": "intermediate 1", "is": "a minimum", "energy_eV": 1.06, "other_bonds_since_the_reactants": "Si8–Si19 and Si20–Sb145 formed, and Si8–Si20, Si8–Si24 and Si12–Sb145 parted"}, {"state": "saddle 2", "is": "a saddle", "energy_eV": 1.08, "imaginary_wavenumber_per_cm": 71, "bonded_neighbours_Å": {"Si8": "Si7 2.26, Si19 2.56, Sb145 2.59", "Sb145": "Si20 2.58, Si8 2.59, Si24 2.61"}, "loewdin_charges_e": {"Si8": 0.19, "Sb145": 0.15, "mean of all atoms": 0.04}, "moments_muB": {"cell": 1.0, "Si8": 0.36}, "gap_eV": {"r²SCAN+rVV10": 0.51, "HSE06-D3(BJ)": 0.81}, "dipole_e_Å": -0.21, "other_bonds_since_the_reactants": "Si8–Si19 and Si20–Sb145 formed, and Si8–Si20, Si8–Si24 and Si12–Sb145 parted"}, {"state": "intermediate 2", "is": "a minimum", "energy_eV": 0.86, "other_bonds_since_the_reactants": "Si3–Si8, Si8–Si19 and Si20–Sb145 formed, and Si8–Si20, Si8–Si24 and Si12–Sb145 parted"}, {"state": "saddle 3", "is": "a saddle", "energy_eV": 0.98, "imaginary_wavenumber_per_cm": 166, "bonded_neighbours_Å": {"Si8": "Si7 2.27, Si3 2.53, Si19 2.88, Sb145 2.71", "Sb145": "Si20 2.57, Si24 2.65, Si8 2.71"}, "loewdin_charges_e": {"Si8": 0.11, "Sb145": 0.19, "mean of all atoms": 0.04}, "moments_muB": {"cell": 1.0, "Si7": 0.29, "Si8": 0.14}, "gap_eV": {"r²SCAN+rVV10": 0.46, "HSE06-D3(BJ)": 0.73}, "dipole_e_Å": -0.23, "other_bonds_since_the_reactants": "Si3–Si8 and Si20–Sb145 formed, and Si8–Si20, Si8–Si24 and Si12–Sb145 parted"}, {"state": "the path's end", "is": "a minimum", "energy_eV": -0.12, "bonded_neighbours_Å": {"Si8": "Si7 2.34, Si3 2.36, Si19 2.45", "Sb145": "Si20 2.58, Si24 2.59, Si7 2.64"}, "loewdin_charges_e": {"Si8": 0.12, "Sb145": 0.15, "mean of all atoms": 0.04}, "moments_muB": {"cell": 1.0, "Si8": 0.42}, "gap_eV": {"r²SCAN+rVV10": 0.54, "HSE06-D3(BJ)": 0.86}, "dipole_e_Å": -0.24, "other_bonds_since_the_reactants": "Si3–Si8, Si7–Sb145, Si8–Si19 and Si20–Sb145 formed, and Si8–Si20, Si8–Si24, Si8–Sb145 and Si12–Sb145 parted"}]}, "structures": {"about": "Positions in Å of the reacting groups and the atoms that hold them, with the vacuum along +z. The slab is periodic in its plane, so two bonded atoms may be printed a cell apart. The minima and saddles are r²SCAN+rVV10's.", "the path's start": "Si3 8.44 0.02 14.73; Si7 7.87 3.72 15.54; Si8 10.20 3.80 15.08; Si12 10.33 7.38 15.12; Si19 7.53 1.99 13.97; Si20 11.07 1.86 14.06; Si24 11.14 5.59 13.73; Sb145 11.71 5.54 16.29", "saddle 1": "Si3 8.45 0.03 14.72; Si7 7.39 3.74 15.53; Si8 9.64 3.39 15.38; Si12 10.65 7.45 15.50; Si19 7.46 1.98 13.95; Si20 11.07 1.80 14.07; Si24 11.15 5.68 14.02; Sb145 12.04 3.84 15.69", "saddle 2": "Si3 8.56 0.15 14.83; Si7 6.82 3.76 15.42; Si8 8.85 2.87 15.88; Si12 10.64 7.42 15.49; Si19 7.50 2.01 13.88; Si20 11.17 1.71 13.92; Si24 11.07 5.63 14.01; Sb145 11.32 3.61 15.66", "saddle 3": "Si3 8.53 0.18 14.99; Si7 7.51 3.78 15.16; Si8 8.68 2.27 16.40; Si12 10.69 7.40 15.52; Si19 7.56 1.94 13.77; Si20 11.18 1.66 13.92; Si24 11.01 5.57 14.05; Sb145 10.99 3.50 15.70", "the path's end": "Si3 8.40 0.07 15.07; Si7 8.23 3.62 15.15; Si8 7.16 1.78 16.12; Si12 10.71 7.46 15.48; Si19 7.55 1.86 13.70; Si20 11.14 1.73 13.99; Si24 11.08 5.69 13.97; Sb145 10.82 3.71 15.62"}, "notes_on_the_results": {"doubts": ["The program warned of the lowest product in HSE06-D3(BJ) (dispersion reference change)."]}, "run_times": ["relaxations with the learned potential PET-MAD and D3(BJ), 5 runs (145 atoms): 72 to 193 s each on 8 vCPUs (AMD EPYC).", "r²SCAN+rVV10 relaxation in our DFT code, with the learned potential PET-MAD choosing the steps, 10 runs (145 atoms): 209 to 828 s each on 16 vCPUs (AMD EPYC, AMD EPYC 9755, Intel Xeon).", "r²SCAN+rVV10 single point in our DFT code, with a search for lower electronic states, 17 runs (145 atoms): 116 to 374 s each on 16 vCPUs (AMD EPYC, AMD EPYC 9755, Intel Xeon).", "search for the step's paths with the learned potential PET-MAD and D3(BJ) (145 atoms): 6,097 s on 16 vCPUs (AMD EPYC).", "r²SCAN+rVV10 search for saddles and their ends in our DFT code, with the learned potential PET-MAD choosing the steps (145 atoms): 15,733 s on 16 vCPUs (Intel Xeon).", "rev-vdW-DF2 single point in our DFT code, with a search for lower electronic states, 2 runs (145 atoms): 131 to 184 s each on 16 vCPUs (AMD EPYC, AMD EPYC 9755).", "RPBE single point in our DFT code, with a search for lower electronic states, 2 runs (145 atoms): 90 to 188 s each on 16 vCPUs (AMD EPYC, AMD EPYC 9755).", "HSE06-D3(BJ) single point in our DFT code, with a search for lower electronic states (145 atoms): 24 s on one H100.", "r²SCAN+rVV10 single point in our DFT code, with a search for lower electronic states, 2 runs (145 atoms): 492 to 550 s each on 32 vCPUs (AMD EPYC 9755, Intel Xeon).", "HSE06-D3(BJ) single point in our DFT code, with a search for lower electronic states (145 atoms): 19 s on one H200.", "rev-vdW-DF2 single points on 4 structures in our DFT code, with a search for lower electronic states (145 atoms): 523 s on 16 vCPUs (AMD EPYC).", "RPBE single points on 4 structures in our DFT code, with a search for lower electronic states (145 atoms): 430 s on 16 vCPUs (AMD EPYC).", "HSE06-D3(BJ) single points on 4 structures in our DFT code, with a search for lower electronic states (145 atoms): 81 s on one H200.", "r²SCAN+rVV10 single points on 4 structures in our DFT code, with a search for lower electronic states (145 atoms): 1,330 s on 32 vCPUs (AMD EPYC).", "r²SCAN+rVV10 force constants by finite differences in our DFT code, 5 runs (145 atoms): 1,036 to 1,253 s each on 16 vCPUs (AMD EPYC)."]}